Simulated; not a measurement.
{"material": "amorphous Al₀.₉Hf₀.₁O₁.₁₃N₀.₂₈ on Si", "family": "amorphous insulators on silicon, germanium and other cubic channels", "design": {"channel": "Si", "host": "Al", "guest": "Hf", "share": 0.1, "nitrogen": 0.2}, "what": "one periodic stack of amorphous Al₀.₉Hf₀.₁O₁.₁₃N₀.₂₈ and Si(001), with two interfaces", "formula": "Al51Hf6N19O76Si88", "method": "A stack is periodic, with two abrupt interfaces on Si(001), and has no native oxide, interlayer, hydrogen or fixed charge. The insulator has just enough extra anions to take the electrons of the faces' cut bonds. The insulator was melted and quenched between the faces by the learned potential PET-MAD, with every mass set to 25 u, under restraints that keep the channel whole, its back bonds free of anions, the anions apart and the film unpolarised. Then r²SCAN relaxed it for up to about eight steps at one k-point, with the channel's inner planes held, and lined up the two sides by the potentials at their atoms. The insulator's edges are medians over 6 cells of the glass alone, which PET-MAD quenched and r²SCAN relaxed. They are from PBE0 with 1/ε∞ of exact exchange, in one snapshot of PET-MAD's zero-point and 300 K vibrations. The channel's edges are HSE06's at r²SCAN's lattice, with the valence edge raised as spin–orbit coupling raises r²SCAN's. The code is our DFT code, but for the channel's lattice and spin–orbit shift and the glass's ε∞, which are VASP's.", "check_against_measurements": {"summary": "This method failed its check, against internal photoemission from one group on 12 channels and photoemission from seven groups on silicon. Between channels, a change in the insulator's conduction edge over the channel's valence edge was 0.68 eV off (root mean square), where 0.5 was allowed and predicting no change gives 0.70. A change of insulator was 0.69 eV off for electrons, against 0.64, and 0.87 for holes, against 0.92. Without silica, both were about twice as far off as predicting no change. Against internal photoemission, the conduction edges of insulators other than silica lay 0.5 eV too low on silicon, on average, and 0.5 eV too high on germanium. Barriers for holes were 0.7 eV too high on average, and Al₂O₃'s and HfO₂'s on silicon 0.9 to 2.3 eV too high. Nine of the alloy channels weren't compared, SiGe among them. The channel's gap, which the barrier for electrons subtracts, is unchecked, as are the density, the permittivity and the bonds.", "properties": {}}, "caveats": ["The potential feels no long-range field, and it sets where the ions near the interface end up, and so the interface's dipole. Melting eight pairs again in r²SCAN moved their mean barriers by up to 0.7 eV, and the standard errors leave that out.", "A stack has a gap if r²SCAN gives it over 0.3 eV at its one k-point. The others are averaged in, and the mean is unsound if they are the majority.", "By our own rule, a cell is partly crystallised if its cations' strongest Bragg peak is over half a perfect crystal's. Glassy ones have 0.15 to 0.4 of it, and some lie between.", "The hybrid's gaps of these glasses can miss those of real films by about 2 eV either way. Silica's is 9.9 eV against a measured 8.9 (Afanas'ev and Stesmans, 2000)."], "why_null": "On silicon, melts by this potential put the conduction edges of Al₂O₃, AlN and ZrO₂ 0.9 to 1.7 eV below those from internal photoemission, so such melts' barriers are left null where the cations are mostly Al or mostly Zr.", "against_photoemission": "This very pair wasn't compared. In the check's Al₂O₃ on Si, the insulator's conduction edge over the channel's valence edge is 1.37 eV below the median of 4 series of measurements (whose values span 0.6 eV), and the barrier for holes is 1.87 eV above the median of 6 series of measurements (whose values span 1.0 eV). Nitrogen moves the valence edge, and this design may miss by another amount.", "this_stack": {"electron_barrier_ev": null, "hole_barrier_ev": null, "r2scan_gap_at_one_k_point_ev": 1.23}, "mean_of_all_stacks": {"electron_barrier_ev": null, "hole_barrier_ev": null, "percent_with_a_gap": 100.0}, "partly_crystallised": false, "strongest_bragg_peak_of_the_cations": 0.255, "mean_atom_of_the_channel_faces": {"bonds_to_insulator_anions": 2.0, "bonds_to_insulator_cations": 0.062, "bonds_along_the_face": 0.0, "share_with_under_four_bonds": 0.0}, "largest_force_left_ev_angstrom": 0.05, "quench_ps": 14.1, "structure_from_learned_potential": {"lattice_angstrom": [[10.88, 0.0, 0.0], [0.0, 10.88, 0.0], [0.0, 0.0, 30.832]], "sites_fractional": [["Si", 0.0512, 0.0455, 0.4443], ["Si", 0.2311, 0.2654, 0.4383], ["Si", 0.9309, 0.4515, 0.4486], ["Si", 0.2523, 0.7763, 0.4552], ["Si", 0.5402, 0.0535, 0.4434], ["Si", 0.7456, 0.2558, 0.4352], ["Si", 0.5316, 0.5217, 0.4417], ["Si", 0.7315, 0.7381, 0.4423], ["Si", 0.0963, 0.3785, 0.3962], ["Si", 0.3825, 0.1476, 0.399], ["Si", 0.1351, 0.8843, 0.401], ["Si", 0.3743, 0.6392, 0.4058], ["Si", 0.6251, 0.3825, 0.392], ["Si", 0.8917, 0.1345, 0.3981], ["Si", 0.6262, 0.8883, 0.4007], ["Si", 0.8775, 0.6257, 0.4022], ["Si", 0.9994, 0.2504, 0.3489], ["Si", 0.2591, 0.0067, 0.3554], ["Si", 0.0054, 0.7539, 0.3568], ["Si", 0.2471, 0.5063, 0.3579], ["Si", 0.5025, 0.2561, 0.3503], ["Si", 0.7585, 0.0044, 0.3553], ["Si", 0.5, 0.7546, 0.3562], ["Si", 0.7571, 0.5082, 0.3525], ["Si", 0.125, 0.125, 0.3088], ["Si", 0.375, 0.375, 0.3088], ["Si", 0.125, 0.625, 0.3088], ["Si", 0.375, 0.875, 0.3088], ["Si", 0.625, 0.125, 0.3088], ["Si", 0.875, 0.375, 0.3088], ["Si", 0.625, 0.625, 0.3088], ["Si", 0.875, 0.875, 0.3088], ["Si", 0.0, 0.0, 0.2647], ["Si", 0.25, 0.25, 0.2647], ["Si", 0.0, 0.5, 0.2647], ["Si", 0.25, 0.75, 0.2647], ["Si", 0.5, 0.0, 0.2647], ["Si", 0.75, 0.25, 0.2647], ["Si", 0.5, 0.5, 0.2647], ["Si", 0.75, 0.75, 0.2647], ["Si", 0.125, 0.375, 0.2205], ["Si", 0.375, 0.125, 0.2205], ["Si", 0.125, 0.875, 0.2205], ["Si", 0.375, 0.625, 0.2205], ["Si", 0.625, 0.375, 0.2205], ["Si", 0.875, 0.125, 0.2205], ["Si", 0.625, 0.875, 0.2205], ["Si", 0.875, 0.625, 0.2205], ["Si", 0.0, 0.25, 0.1764], ["Si", 0.25, 0.0, 0.1764], ["Si", 0.0, 0.75, 0.1764], ["Si", 0.25, 0.5, 0.1764], ["Si", 0.5, 0.25, 0.1764], ["Si", 0.75, 0.0, 0.1764], ["Si", 0.5, 0.75, 0.1764], ["Si", 0.75, 0.5, 0.1764], ["Si", 0.125, 0.125, 0.1323], ["Si", 0.375, 0.375, 0.1323], ["Si", 0.125, 0.625, 0.1323], ["Si", 0.375, 0.875, 0.1323], ["Si", 0.625, 0.125, 0.1323], ["Si", 0.875, 0.375, 0.1323], ["Si", 0.625, 0.625, 0.1323], ["Si", 0.875, 0.875, 0.1323], ["Si", 0.0019, 0.0006, 0.0878], ["Si", 0.2506, 0.2447, 0.0875], ["Si", 0.0019, 0.4987, 0.0876], ["Si", 0.2562, 0.7436, 0.0873], ["Si", 0.5016, 0.9986, 0.0863], ["Si", 0.7529, 0.2435, 0.0879], ["Si", 0.5025, 0.5003, 0.0874], ["Si", 0.751, 0.7457, 0.0864], ["Si", 0.1222, 0.366, 0.044], ["Si", 0.3693, 0.117, 0.0408], ["Si", 0.1236, 0.8661, 0.046], ["Si", 0.3867, 0.626, 0.0399], ["Si", 0.6253, 0.367, 0.0452], ["Si", 0.8779, 0.1223, 0.0417], ["Si", 0.6268, 0.8719, 0.0416], ["Si", 0.8757, 0.6165, 0.0415], ["Si", 0.9819, 0.2634, 0.9954], ["Si", 0.2633, 0.9623, 0.9995], ["Si", 0.9857, 0.7636, 0.999], ["Si", 0.2655, 0.4776, 0.0042], ["Si", 0.4818, 0.2625, 0.0008], ["Si", 0.7745, 0.9735, 0.9988], ["Si", 0.492, 0.7747, 0.9913], ["Si", 0.7669, 0.4665, 0.9998], ["Al", 0.5937, 0.5985, 0.9226], ["Al", 0.7534, 0.597, 0.8217], ["O", 0.029, 0.1398, 0.6591], ["O", 0.1991, 0.8597, 0.8793], ["N", 0.8989, 0.8793, 0.7912], ["N", 0.6722, 0.9323, 0.8629], ["N", 0.6805, 0.2782, 0.5521], ["Al", 0.0452, 0.9544, 0.656], ["Hf", 0.3962, 0.1961, 0.5817], ["O", 0.3865, 0.2293, 0.5172], ["O", 0.9188, 0.621, 0.8228], ["O", 0.9118, 0.3771, 0.7041], ["Al", 0.1798, 0.5077, 0.5932], ["O", 0.8753, 0.3668, 0.9851], ["O", 0.0169, 0.4734, 0.4902], ["Al", 0.688, 0.7037, 0.5396], ["Al", 0.6486, 0.4222, 0.7457], ["N", 0.8757, 0.5945, 0.6453], ["O", 0.4207, 0.7581, 0.8551], ["Al", 0.3834, 0.3921, 0.5186], ["Al", 0.582, 0.0746, 0.6421], ["Al", 0.9465, 0.7225, 0.6878], ["O", 0.3184, 0.3458, 0.8844], ["O", 0.7934, 0.7839, 0.7017], ["O", 0.6634, 0.9168, 0.6427], ["Al", 0.5188, 0.3368, 0.6834], ["Al", 0.3103, 0.0655, 0.4967], ["O", 0.4762, 0.2078, 0.6506], ["N", 0.0542, 0.2798, 0.8544], ["O", 0.6135, 0.2031, 0.8455], ["O", 0.8797, 0.3204, 0.6262], ["Al", 0.2223, 0.1623, 0.7576], ["Al", 0.7076, 0.5538, 0.6527], ["Al", 0.1442, 0.2589, 0.6556], ["N", 0.4096, 0.533, 0.8133], ["O", 0.5227, 0.4465, 0.4901], ["O", 0.8885, 0.9527, 0.6357], ["O", 0.2322, 0.221, 0.703], ["Al", 0.2266, 0.2512, 0.8498], ["O", 0.6668, 0.2707, 0.7238], ["Al", 0.3554, 0.419, 0.7734], ["N", 0.1283, 0.4295, 0.6457], ["Hf", 0.4081, 0.8902, 0.5602], ["N", 0.1869, 0.5832, 0.8705], ["N", 0.6561, 0.1494, 0.463], ["Al", 0.4224, 0.3575, 0.928], ["Al", 0.244, 0.7332, 0.8466], ["O", 0.0415, 0.7746, 0.64], ["O", 0.2996, 0.8909, 0.4874], ["O", 0.4048, 0.4443, 0.665], ["O", 0.7858, 0.7603, 0.5836], ["O", 0.6576, 0.9937, 0.7678], ["O", 0.639, 0.4037, 0.6427], ["Al", 0.8076, 0.4994, 0.9069], ["Al", 0.9927, 0.2447, 0.7991], ["O", 0.829, 0.2096, 0.7959], ["O", 0.0677, 0.6101, 0.5743], ["Al", 0.549, 0.0583, 0.8506], ["Al", 0.1314, 0.7364, 0.5413], ["O", 0.3774, 0.8724, 0.9868], ["N", 0.2778, 0.2775, 0.7941], ["O", 0.5737, 0.6352, 0.631], ["Al", 0.8875, 0.8912, 0.5157], ["O", 0.4899, 0.396, 0.7392], ["O", 0.2049, 0.5205, 0.9595], ["O", 0.371, 0.373, 0.9849], ["N", 0.1865, 0.6739, 0.4897], ["O", 0.412, 0.8367, 0.627], ["Hf", 0.4684, 0.9371, 0.7527], ["O", 0.8219, 0.4015, 0.8609], ["O", 0.5494, 0.7831, 0.5452], ["Al", 0.796, 0.9392, 0.6846], ["O", 0.3004, 0.0456, 0.5535], ["O", 0.3019, 0.5953, 0.6185], ["Al", 0.0156, 0.1553, 0.8972], ["Al", 0.2861, 0.9931, 0.8976], ["Al", 0.9549, 0.4452, 0.6529], ["O", 0.0622, 0.1199, 0.7688], ["Al", 0.6734, 0.7092, 0.7325], ["O", 0.6759, 0.5565, 0.71], ["O", 0.8815, 0.8702, 0.9904], ["N", 0.1755, 0.1335, 0.4649], ["O", 0.7, 0.6025, 0.8758], ["Al", 0.4546, 0.5154, 0.6162], ["O", 0.969, 0.9825, 0.4821], ["O", 0.2631, 0.5176, 0.7372], ["O", 0.4956, 0.0166, 0.6898], ["O", 0.4631, 0.5062, 0.9091], ["O", 0.8463, 0.1559, 0.8844], ["O", 0.7643, 0.4773, 0.7797], ["O", 0.7825, 0.9892, 0.5475], ["Al", 0.3447, 0.5048, 0.8668], ["Al", 0.5469, 0.79, 0.6519], ["N", 0.054, 0.7428, 0.9498], ["O", 0.2039, 0.9803, 0.9495], ["O", 0.4506, 0.0103, 0.8089], ["Hf", 0.0247, 0.4689, 0.8498], ["O", 0.2757, 0.3937, 0.4683], ["O", 0.3018, 0.0245, 0.7383], ["O", 0.157, 0.7294, 0.7923], ["Al", 0.1075, 0.6008, 0.9265], ["O", 0.4463, 0.9932, 0.8943], ["Al", 0.9131, 0.4789, 0.7493], ["O", 0.7764, 0.7819, 0.4934], ["Hf", 0.6423, 0.1098, 0.5298], ["O", 0.725, 0.1572, 0.6402], ["Al", 0.1698, 0.5073, 0.4932], ["O", 0.731, 0.0136, 0.951], ["O", 0.0348, 0.2107, 0.9504], ["O", 0.2443, 0.6975, 0.6891], ["O", 0.4413, 0.3972, 0.5761], ["O", 0.9894, 0.8127, 0.55], ["O", 0.5518, 0.7887, 0.7084], ["N", 0.6548, 0.7191, 0.7926], ["O", 0.3892, 0.7662, 0.768], ["O", 0.009, 0.4041, 0.7853], ["N", 0.5436, 0.7494, 0.9399], ["Al", 0.2633, 0.5253, 0.6779], ["Al", 0.9586, 0.9925, 0.7518], ["Al", 0.7302, 0.1424, 0.754], ["Al", 0.7332, 0.8835, 0.8073], ["O", 0.2381, 0.4566, 0.543], ["Al", 0.7739, 0.9154, 0.5983], ["Al", 0.9867, 0.7354, 0.788], ["O", 0.2003, 0.1139, 0.8785], ["O", 0.6298, 0.6323, 0.456], ["O", 0.9674, 0.6354, 0.7375], ["O", 0.9687, 0.5224, 0.9102], ["Al", 0.726, 0.2972, 0.6081], ["Al", 0.7998, 0.0053, 0.9002], ["Hf", 0.3231, 0.0754, 0.6745], ["Al", 0.7645, 0.2509, 0.8494], ["Al", 0.8739, 0.198, 0.6712], ["O", 0.2534, 0.187, 0.6221], ["O", 0.2437, 0.799, 0.5757], ["Al", 0.2502, 0.7789, 0.6355], ["O", 0.7114, 0.5488, 0.5425], ["O", 0.4851, 0.0212, 0.4936], ["N", 0.8396, 0.0771, 0.7153], ["Al", 0.5298, 0.8483, 0.8921], ["N", 0.5254, 0.0528, 0.5842], ["O", 0.0088, 0.8919, 0.7086], ["O", 0.5146, 0.2412, 0.9494], ["Al", 0.9431, 0.6991, 0.5981], ["Al", 0.6908, 0.4127, 0.5148], ["N", 0.8011, 0.3743, 0.4678], ["Al", 0.0843, 0.8834, 0.9222], ["O", 0.9709, 0.9843, 0.9041], ["Al", 0.4823, 0.6823, 0.8078], ["Al", 0.259, 0.6816, 0.7478], ["N", 0.7062, 0.5105, 0.9526], ["O", 0.2088, 0.9432, 0.6519]]}, "structure_after_r2scan": {"lattice_angstrom": [[10.88, 0.0, 0.0], [0.0, 10.88, 0.0], [0.0, 0.0, 30.832]], "sites_fractional": [["Si", 0.0452, 0.042, 0.4435], ["Si", 0.2244, 0.2629, 0.4374], ["Si", 0.9248, 0.4517, 0.4484], ["Si", 0.2485, 0.772, 0.4547], ["Si", 0.5337, 0.0522, 0.4424], ["Si", 0.7412, 0.2541, 0.4349], ["Si", 0.5272, 0.5201, 0.4408], ["Si", 0.7238, 0.7371, 0.4416], ["Si", 0.0887, 0.3767, 0.3961], ["Si", 0.3774, 0.1485, 0.3985], ["Si", 0.1315, 0.882, 0.4012], ["Si", 0.37, 0.6364, 0.4056], ["Si", 0.6218, 0.3806, 0.3918], ["Si", 0.8885, 0.1341, 0.3986], ["Si", 0.6209, 0.8882, 0.4002], ["Si", 0.8723, 0.6255, 0.4026], ["Si", 0.996, 0.2472, 0.3486], ["Si", 0.2562, 0.0047, 0.3551], ["Si", 0.0031, 0.7521, 0.3565], ["Si", 0.2436, 0.5037, 0.3578], ["Si", 0.5007, 0.2546, 0.3499], ["Si", 0.7567, 0.0033, 0.3552], ["Si", 0.4979, 0.7518, 0.3558], ["Si", 0.7546, 0.506, 0.3524], ["Si", 0.125, 0.125, 0.3088], ["Si", 0.375, 0.375, 0.3088], ["Si", 0.125, 0.625, 0.3088], ["Si", 0.375, 0.875, 0.3088], ["Si", 0.625, 0.125, 0.3088], ["Si", 0.875, 0.375, 0.3088], ["Si", 0.625, 0.625, 0.3088], ["Si", 0.875, 0.875, 0.3088], ["Si", 0.0, 0.0, 0.2647], ["Si", 0.25, 0.25, 0.2647], ["Si", 0.0, 0.5, 0.2647], ["Si", 0.25, 0.75, 0.2647], ["Si", 0.5, 0.0, 0.2647], ["Si", 0.75, 0.25, 0.2647], ["Si", 0.5, 0.5, 0.2647], ["Si", 0.75, 0.75, 0.2647], ["Si", 0.125, 0.375, 0.2205], ["Si", 0.375, 0.125, 0.2205], ["Si", 0.125, 0.875, 0.2205], ["Si", 0.375, 0.625, 0.2205], ["Si", 0.625, 0.375, 0.2205], ["Si", 0.875, 0.125, 0.2205], ["Si", 0.625, 0.875, 0.2205], ["Si", 0.875, 0.625, 0.2205], ["Si", 0.0, 0.25, 0.1764], ["Si", 0.25, 0.0, 0.1764], ["Si", 0.0, 0.75, 0.1764], ["Si", 0.25, 0.5, 0.1764], ["Si", 0.5, 0.25, 0.1764], ["Si", 0.75, 0.0, 0.1764], ["Si", 0.5, 0.75, 0.1764], ["Si", 0.75, 0.5, 0.1764], ["Si", 0.125, 0.125, 0.1323], ["Si", 0.375, 0.375, 0.1323], ["Si", 0.125, 0.625, 0.1323], ["Si", 0.375, 0.875, 0.1323], ["Si", 0.625, 0.125, 0.1323], ["Si", 0.875, 0.375, 0.1323], ["Si", 0.625, 0.625, 0.1323], ["Si", 0.875, 0.875, 0.1323], ["Si", 0.0021, 0.0, 0.0879], ["Si", 0.2504, 0.2449, 0.0877], ["Si", 0.0021, 0.4977, 0.0876], ["Si", 0.2564, 0.7437, 0.0874], ["Si", 0.5016, 0.9979, 0.0863], ["Si", 0.7528, 0.2434, 0.0879], ["Si", 0.5022, 0.4998, 0.0872], ["Si", 0.7518, 0.7452, 0.0864], ["Si", 0.1214, 0.3643, 0.0439], ["Si", 0.3682, 0.1166, 0.0407], ["Si", 0.1232, 0.8653, 0.0459], ["Si", 0.3848, 0.6252, 0.0394], ["Si", 0.6249, 0.3666, 0.0448], ["Si", 0.8771, 0.1206, 0.0416], ["Si", 0.626, 0.8703, 0.0416], ["Si", 0.8753, 0.6149, 0.0412], ["Si", 0.9812, 0.2612, 0.9958], ["Si", 0.2633, 0.9614, 0.9996], ["Si", 0.9859, 0.7619, 0.9994], ["Si", 0.2633, 0.4768, 0.0043], ["Si", 0.4802, 0.2622, 0.001], ["Si", 0.7744, 0.9711, 0.9992], ["Si", 0.491, 0.7732, 0.9916], ["Si", 0.7669, 0.4649, 0.9997], ["Al", 0.5921, 0.5955, 0.9224], ["Al", 0.7499, 0.5958, 0.8205], ["O", 0.0216, 0.1374, 0.6578], ["O", 0.1972, 0.8569, 0.8788], ["N", 0.8952, 0.8768, 0.7904], ["N", 0.6703, 0.9289, 0.8625], ["N", 0.6736, 0.2747, 0.5512], ["Al", 0.0376, 0.9538, 0.6553], ["Hf", 0.3883, 0.1938, 0.5797], ["O", 0.3837, 0.2269, 0.5158], ["O", 0.9156, 0.6183, 0.8215], ["O", 0.9089, 0.379, 0.7039], ["Al", 0.1711, 0.5049, 0.5918], ["O", 0.8759, 0.366, 0.9853], ["O", 0.0097, 0.4696, 0.4907], ["Al", 0.68, 0.7003, 0.5388], ["Al", 0.6462, 0.4185, 0.7435], ["N", 0.8689, 0.5932, 0.6446], ["O", 0.4191, 0.7547, 0.8543], ["Al", 0.3767, 0.3897, 0.5172], ["Al", 0.5749, 0.0733, 0.6406], ["Al", 0.9417, 0.722, 0.6869], ["O", 0.3171, 0.3429, 0.8835], ["O", 0.7882, 0.783, 0.7008], ["O", 0.6554, 0.9138, 0.6414], ["Al", 0.509, 0.3397, 0.6798], ["Al", 0.3038, 0.0615, 0.4951], ["O", 0.4697, 0.207, 0.6491], ["N", 0.052, 0.2764, 0.8538], ["O", 0.6106, 0.1996, 0.8454], ["O", 0.8726, 0.3181, 0.6262], ["Al", 0.2184, 0.1607, 0.7562], ["Al", 0.7002, 0.5528, 0.651], ["Al", 0.1375, 0.2566, 0.6544], ["N", 0.4081, 0.5297, 0.8116], ["O", 0.5161, 0.445, 0.4893], ["O", 0.8807, 0.9489, 0.635], ["O", 0.2256, 0.2176, 0.7016], ["Al", 0.2249, 0.2483, 0.849], ["O", 0.67, 0.2672, 0.7246], ["Al", 0.353, 0.4162, 0.7715], ["N", 0.1216, 0.4277, 0.6449], ["Hf", 0.3982, 0.8872, 0.558], ["N", 0.1856, 0.5799, 0.8696], ["N", 0.6512, 0.1455, 0.4621], ["Al", 0.4195, 0.356, 0.9278], ["Al", 0.2412, 0.731, 0.8459], ["O", 0.0358, 0.7715, 0.639], ["O", 0.2958, 0.8849, 0.4886], ["O", 0.3964, 0.4465, 0.6626], ["O", 0.7776, 0.7562, 0.5832], ["O", 0.6545, 0.9914, 0.767], ["O", 0.6336, 0.4011, 0.6421], ["Al", 0.8049, 0.4965, 0.906], ["Al", 0.99, 0.2415, 0.7984], ["O", 0.8277, 0.2037, 0.7962], ["O", 0.0588, 0.6071, 0.5733], ["Al", 0.5465, 0.0549, 0.8502], ["Al", 0.122, 0.7344, 0.5399], ["O", 0.3779, 0.8727, 0.9864], ["N", 0.273, 0.2767, 0.7929], ["O", 0.5642, 0.634, 0.6303], ["Al", 0.8798, 0.8893, 0.5148], ["O", 0.4863, 0.3902, 0.7363], ["O", 0.2024, 0.5158, 0.9589], ["O", 0.3705, 0.3735, 0.985], ["N", 0.18, 0.6705, 0.4891], ["O", 0.4015, 0.8371, 0.6264], ["Hf", 0.4642, 0.9357, 0.7517], ["O", 0.8203, 0.3977, 0.8603], ["O", 0.5411, 0.7797, 0.5455], ["Al", 0.7857, 0.9375, 0.6833], ["O", 0.2932, 0.0449, 0.5522], ["O", 0.2912, 0.5957, 0.6171], ["Al", 0.0123, 0.1529, 0.8971], ["Al", 0.2842, 0.9901, 0.897], ["Al", 0.9479, 0.4438, 0.6525], ["O", 0.059, 0.1171, 0.7679], ["Al", 0.6677, 0.7075, 0.7309], ["O", 0.6692, 0.5551, 0.7086], ["O", 0.8817, 0.868, 0.9903], ["N", 0.1704, 0.1301, 0.4638], ["O", 0.6978, 0.5995, 0.8747], ["Al", 0.4434, 0.5185, 0.6137], ["O", 0.9644, 0.9797, 0.482], ["O", 0.26, 0.5157, 0.7357], ["O", 0.4912, 0.0168, 0.6889], ["O", 0.4618, 0.5033, 0.9081], ["O", 0.8433, 0.1535, 0.8843], ["O", 0.7592, 0.477, 0.7786], ["O", 0.7741, 0.9861, 0.5467], ["Al", 0.3445, 0.5013, 0.8655], ["Al", 0.5368, 0.7894, 0.6505], ["N", 0.0539, 0.74, 0.9499], ["O", 0.2031, 0.9781, 0.9493], ["O", 0.4485, 0.0071, 0.8082], ["Hf", 0.0221, 0.4657, 0.8491], ["O", 0.2689, 0.3896, 0.4679], ["O", 0.2993, 0.0241, 0.7372], ["O", 0.1537, 0.7272, 0.7917], ["Al", 0.1061, 0.598, 0.926], ["O", 0.4445, 0.9888, 0.8936], ["Al", 0.9094, 0.4783, 0.7489], ["O", 0.7689, 0.7795, 0.493], ["Hf", 0.6348, 0.1078, 0.5285], ["O", 0.7185, 0.1543, 0.6393], ["Al", 0.1626, 0.5041, 0.4924], ["O", 0.7306, 0.0097, 0.9511], ["O", 0.0323, 0.2086, 0.9503], ["O", 0.2374, 0.696, 0.6882], ["O", 0.4342, 0.3978, 0.5748], ["O", 0.9799, 0.8094, 0.5494], ["O", 0.5462, 0.7874, 0.707], ["N", 0.651, 0.7184, 0.7914], ["O", 0.3851, 0.7641, 0.767], ["O", 0.0037, 0.4014, 0.785], ["N", 0.5423, 0.7467, 0.9399], ["Al", 0.2547, 0.525, 0.6762], ["Al", 0.9552, 0.9889, 0.7507], ["Al", 0.7295, 0.1393, 0.7536], ["Al", 0.7302, 0.8815, 0.8064], ["O", 0.2309, 0.453, 0.5422], ["Al", 0.7668, 0.9113, 0.5971], ["Al", 0.9836, 0.7336, 0.7869], ["O", 0.2001, 0.1106, 0.8771], ["O", 0.6229, 0.6314, 0.4565], ["O", 0.9635, 0.6343, 0.7367], ["O", 0.9662, 0.5214, 0.9089], ["Al", 0.7202, 0.295, 0.6071], ["Al", 0.7978, 0.0026, 0.9001], ["Hf", 0.3182, 0.073, 0.6727], ["Al", 0.7616, 0.2477, 0.849], ["Al", 0.8665, 0.1926, 0.6698], ["O", 0.2471, 0.1852, 0.6212], ["O", 0.2333, 0.7983, 0.5747], ["Al", 0.2389, 0.779, 0.6343], ["O", 0.703, 0.5453, 0.5432], ["O", 0.4786, 0.0191, 0.4927], ["N", 0.8364, 0.0724, 0.7143], ["Al", 0.5287, 0.8445, 0.892], ["N", 0.517, 0.0506, 0.5834], ["O", 0.0064, 0.8883, 0.708], ["O", 0.512, 0.2401, 0.9493], ["Al", 0.935, 0.6956, 0.597], ["Al", 0.6838, 0.4109, 0.5141], ["N", 0.7948, 0.3735, 0.4677], ["Al", 0.0828, 0.8809, 0.922], ["O", 0.9695, 0.9819, 0.9034], ["Al", 0.4792, 0.68, 0.8066], ["Al", 0.255, 0.6794, 0.7466], ["N", 0.7056, 0.5081, 0.9521], ["O", 0.2005, 0.9426, 0.6514]]}, "definitions": "The barrier for holes is the channel's valence edge less the insulator's, and that for electrons is the insulator's conduction edge less the channel's. By our own rule, the glass's valence edge passes over one filled level for every 20 anions, which in oxides usually puts it 0.2 to 0.7 eV under the highest, and with nitrogen can put it further. Its conduction edge passes over up to as many empty levels that are spread over fewer than ten atoms.", "run_times": ["r²SCAN and HSE06 on the channel's crystal in our DFT code (8 atoms): 26 s on 16 vCPUs (Intel Xeon).", "melt, quench and vibrations of the glass with PET-MAD, 6 runs (123 atoms): 1,410 to 1,506 s each on 4 vCPUs (Intel Xeon).", "r²SCAN relaxation of the glass in our DFT code, 6 runs (123 atoms): 145 to 904 s each on 16 vCPUs (AMD EPYC, Intel Xeon).", "levels of the glass in our DFT code, once with HSE06 and twice with dielectric-dependent PBE0, 6 runs (123 atoms): 229 to 490 s each on 16 vCPUs (AMD EPYC, Intel Xeon).", "melt and quench of the insulator on the channel with PET-MAD, 10 runs (240 atoms): 1,121 to 1,527 s each on 16 vCPUs (AMD EPYC).", "r²SCAN relaxation of the stack in our DFT code, 10 runs (240 atoms): 83 to 247 s each on 16 vCPUs (AMD EPYC, Intel Xeon)."]}